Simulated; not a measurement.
{"formula": "Cs2SeOF4", "space_group": "Cmcm", "property": "effective masses", "method": {"name": "r²SCAN without spin–orbit coupling or phonons, as the bare bands' conductivity masses, averaged over each edge's carriers at 300 K", "program": "The DFT code and BoltzTraP2 26.3.1", "known_error": "We have no test on bands as narrow as its holes', whose masses depend strongly on the functional, and whose real carriers often hop as small polarons, while in our tests the electrons' masses of 12 semiconductors were 8% off HSE06's."}, "notes": ["A carrier's mass is the harmonic mean over directions.", "The distance to the next band is the least at one k-point, among the states within 0.1 eV of the edge.", "Values are capped at 50 mₑ. A heavier mass is only rough, and the interpolation's noise can make it far too light.", "Coordinates of k are in the reciprocal axes of the conventional cell.", "The remaining notes are on the crystal's structure and ground state.", "The gap of a halide in r²SCAN is typically 25 to 35% too narrow, by our tests."], "values": {"electron_mass_mₑ": 2.3, "electron_masses_by_direction_mₑ": {"along a": 1.3, "along c": 2.6, "along b": 7.8}, "electron_density_of_states_mass_mₑ": 3.6, "effective_density_of_conduction_states_at_300_K_per_cm3": 1.7e+20, "conduction_bottom_at": "near k = (0, 0, 0.25)", "distance_to_the_next_conduction_band_eV": 0.0, "hole_mass_mₑ": 21, "hole_masses_by_direction_mₑ": {"along c": 13, "along a": 15, "along b": "over 50"}, "hole_density_of_states_mass_mₑ": 20, "effective_density_of_valence_states_at_300_K_per_cm3": 2.3e+21, "valence_top_at": "near k = (0.56, 0, 0)", "distance_to_the_next_valence_band_eV": 0.0}, "structure": {"cell": {"a": 6.467, "b": 14.47, "c": 7.152}, "sites": [["Cs", "4c", 0, 0.0506, 0.25], ["Cs", "4c", 0, 0.738, 0.25], ["Se", "4c", 0, 0.3825, 0.25], ["O", "4c", 0, 0.271, 0.25], ["F", "16h", 0.2213, 0.3888, 0.0561]], "relaxed_in": "r²SCAN", "starting_structure": "a calculated one, made by putting other elements into a structure from the Materials Project or the Crystallography Open Database and relaxing it with the learned potential PET-OMat"}, "ground_state": {"method": "r²SCAN", "program": "dft", "energy_above_hull_meV_per_atom": 0, "magnetic_order": "none"}, "notes_on_the_results": {"notes": ["Holes, whose edge lies at a point near k = (0.56, 0, 0): 13.4 mₑ along c, 15.4 along a and 340 along b, with a harmonic mean of 21.1. Their density-of-states mass, with all bands and valleys, is 20.0 mₑ. At the edge's own wavevector, the next band lies 0.02 eV lower. Among the states within 0.1 eV of the edge, that vertical distance falls to zero."]}, "run_times": {"this_property": ["r²SCAN single point with band energies, 6 runs (16 atoms, 36 k-points): from 7 s (bands at 37 k-points) to 24 s (bands at 320 k-points) on 16 vCPUs (AMD EPYC), summing to 90 s.", "r²SCAN single point with band energies (16 atoms, 36 k-points, bands at 2 k-points): 12 s on 4 vCPUs (Intel Xeon).", "BoltzTraP2, band interpolation and Boltzmann transport (16 atoms, 10 bands, 518 irreducible k-points): 13 s on 4 vCPUs (AMD EPYC).", "Together these used 26 vCPU-minutes."]}}